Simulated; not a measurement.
{"formula": "La4PdAu3", "space_group": "Pmm2", "property": "surface energy and work function", "of": {"face": "(0 0 1)", "terminations": ["La, with Au at 0.51 Å and Pd at 2.48 Å beneath it as cut", "La, with Au at 0.55 Å and Au at 2.57 Å beneath it as cut"]}, "method": {"name": "r²SCAN on a slab", "program": "dft", "known_error": "In our r²SCAN tests, work functions were 0.2 eV too low on average and up to 0.7 (37 faces of 16 crystals), and five elements' mean surface energies within 21% of measurement; compounds' are untested."}, "notes": ["The surface stress is rough: in our test on one face of a metal, it went from 0.8 to 1.9 N/m with the mesh and the thickness.", "The cut breaks 10.5 La–Au (3.20 to 3.24 Å) bonds per nm², for the two new faces together.", "The slab's two sides differ, so its energy and stress are their means, and any pair of numbers is in the order of the terminations.", "The slab is bare and stoichiometric. A learned potential (PET-OMat) chose its cut and starting positions, from which r²SCAN relaxed it, with its middle held. A reconstruction may have been missed, and no other thickness was tried.", "The values leave out spin–orbit coupling."], "values": {"mean_surface_energy_J_per_m2": 0.75, "work_function_eV": [2.69, 2.73], "mean_tensile_surface_stress_averaged_over_directions_N_per_m": 0.9, "outer_atoms_move_out_from_slab_middle_A": [{"La": -0.07}, {"La": -0.05}]}, "structure": {"cell": {"a": 3.987, "b": 4.766, "c": 11.456}, "sites": [["La", "1a", 0, 0, 0], ["La", "1b", 0, 0.5, 0.277], ["La", "1c", 0.5, 0, 0.5118], ["La", "1d", 0.5, 0.5, 0.7757], ["Pd", "1a", 0, 0, 0.7287], ["Au", "1b", 0, 0.5, 0.5563], ["Au", "1c", 0.5, 0, 0.2291], ["Au", "1d", 0.5, 0.5, 0.0528]], "relaxed_in": "r²SCAN", "starting_structure": "a calculated one from the Alexandria database", "slab": {"atoms": 8, "thickness_A": 11.5, "surface_cell": {"a": 3.99, "b": 4.77, "gamma": 90.0}}}, "ground_state": {"method": "r²SCAN", "program": "dft", "energy_above_hull_meV_per_atom": 4, "magnetic_order": "none"}, "notes_on_the_results": {"notes": ["Another cut of this face gives 0.79 J/m², as the mean of its two sides."]}, "run_times": {"this_property": ["The learned potential PET-OMat, first guess at the structure, which DFT may not use (8 atoms): 10 s on 4 vCPUs (AMD EPYC).", "The learned potential PET-OMat, screening and relaxations of candidate slabs, 3 runs (at most 112 atoms): from 22 s (1 face) to 2.5 min (13 faces) on 16 vCPUs, summing to 3.5 min.", "r²SCAN relaxation in a fixed cell, 5 runs (cell with vacuum): from 16 s (8 atoms, 80 k-points, 4 steps) to 4.0 min (48 atoms, 20 k-points, 5 steps) on 16 vCPUs, summing to 7.0 min.", "r²SCAN single point, 2 runs (8 atoms, 168 k-points, cell with vacuum): 48 to 49 s each on 4 vCPUs (AMD EPYC).", "r²SCAN single point, 7 runs: from 24 s (8 atoms, 980 k-points) to 3.5 min (48 atoms, 42 k-points, cell with vacuum) on 16 vCPUs (AMD EPYC), summing to 8.8 min.", "Together these used 5.2 vCPU-hours.", "These runs were for 5 cuts of its faces together."]}}